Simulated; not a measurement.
{"formula": "Ti4CuAu3", "space_group": "P4mm", "property": "Mössbauer parameters", "of": {"nucleus": "197Au"}, "method": {"name": "r²SCAN", "program": "dft", "known_error": "Those of linear gold(I) were 11 to 38% too small, and those of square-planar gold(III) up to 1.9 mm/s off, most of all where the measured one is near zero."}, "notes": ["Spin–orbit coupling is left out, which can move the gradients at and beside Au. In our tests it moved some heavy elements' by next to nothing, and Bi's in Bi₂Se₃ by over half.", "The line was fitted to shifts from −1.47 to +2.45 mm/s, so one outside that range may be further off."], "structure": {"cell": {"a": 4.63, "c": 6.047}, "sites": [["Ti", "1a", 0, 0, 0], ["Ti", "1b", 0.5, 0.5, 0.0077], ["Ti", "2c", 0.5, 0, 0.7306], ["Cu", "1a", 0, 0, 0.5021], ["Au", "1b", 0.5, 0.5, 0.5108], ["Au", "2c", 0.5, 0, 0.2405]], "relaxed_in": "r²SCAN", "starting_structure": "a calculated one from the Open Quantum Materials Database"}, "values": {"sites": {"Au1": {"isomer_shift_mm_per_s": null, "quadrupole_splitting_mm_per_s": -1.99, "Vzz_1e21_V_per_m2": -18.7, "asymmetry": 0, "Vzz_axis": "along c"}, "Au2": {"isomer_shift_mm_per_s": null, "quadrupole_splitting_mm_per_s": -2.13, "Vzz_1e21_V_per_m2": -19.8, "asymmetry": 0.32, "Vzz_axis": "along c (towards a neighbouring Ti)"}}}, "ground_state": {"method": "r²SCAN", "program": "dft", "energy_above_hull_meV_per_atom": 18, "magnetic_order": "none"}, "notes_on_the_results": {"notes": ["The parameters are for atoms at rest. Velocities are for the γ ray of 77.3 keV. The splitting has the sign of eQVzz, for the ground level's tabulated quadrupole moment Q of +547 mb (Stone, IAEA, INDC(NDS)-0833, 2021). A site's number counts its element's sites in the structure's order.", "At Au1 the isomer shift comes out as +5.04 mm/s.", "At Au2 the isomer shift comes out as +4.77 mm/s.", "By Löwdin's projections in the DFT code, Au1's d orbitals hold 9.56 electrons, and dxy + dx²−y² − (dxz + dyz)/2 − dz² is +0.01, with z along the axis of Vzz; Au2's d orbitals hold 9.59 electrons, and dxy + dx²−y² − (dxz + dyz)/2 − dz² is +0.03, with z along the axis of Vzz. These counts move charge from anions to cations, so they compare only between sites with like neighbours, and to about 0.03 electron. A positive imbalance makes Vzz more positive, but uneven p orbitals, which aren't counted, often outweigh it.", "The isomer shift is against a source in Pt, from the density at the nucleus by a straight line that is fitted to the measured shifts of 12 sites. It misses those by nearly a fifth of their range, so the shift isn't given as a value."]}, "run_times": {"this_property": ["r²SCAN single point with electric field gradients (8 atoms, 2,916 k-points): 55 s on 4 vCPUs (Intel Xeon).", "r²SCAN single point with electric field gradients on a coarser k-mesh as a check (8 atoms, 1,372 k-points): 72 s on 4 vCPUs (Intel Xeon).", "r²SCAN single point (8 atoms, 648 k-points): 44 s on 4 vCPUs (AMD EPYC).", "Together these used 11 vCPU-minutes."]}}